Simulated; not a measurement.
{"formula": "Sc11Pt4In9", "space_group": "Cmmm", "property": "magnetic ground state among collinear orders", "method": {"name": "r²SCAN", "program": "dft", "known_error": "On metals with no moment on V to Ni or in an f shell in our tests, it told rightly whether a magnet has a net moment or is an antiferromagnet in 4 of 7, gave moments to 7 of 18 that have no magnetic order, and made weak magnets' moments several times too large. Its competing phases and elements may have used any of our builds. Put on one zero, their energies agreed within 0.13 meV per atom in nine of ten, but about one magnetic run in fifty ended in another state."}, "notes": ["The moments are spins alone, and a site's is that within a sphere whose radius is about 0.4 of its atom's shortest bond.", "A label such as Sc1 counts that element's sites, in the structure's order.", "The values with spin–orbit coupling rest on a further run, with no atom moved and the spins started along c. All the others leave it out.", "The polarisation is averaged over about 0.1 eV."], "caution": "Some of these results are doubtful; see the notes after them.", "values": {"magnetic_order": "ferromagnetic", "kind_of_order_is_decided_in_this_method": false, "net_moment_μB_per_formula_unit": 0.67, "magnetisation_T": 0.016, "site_moments_μB": {"Sc1": -0.09, "Sc3": 0.27}, "spin_polarisation_at_fermi_level_percent": 1, "with_spin_orbit": {"sizes_of_spin_moments_μB": {"Sc": {"from": 0.0, "to": 0.28}}, "net_spin_moment_μB_per_formula_unit": 0.8}, "without_it_on_the_same_k_points": {"sizes_of_spin_moments_μB": {"Sc": {"from": 0.0, "to": 0.28}}, "net_spin_moment_μB_per_formula_unit": 0.82}, "list_of_orders": [{"order": "spins opposed in none of the Sc3–Sc3 pairs at 6.67 Å and all at 8.03 Å", "energy_meV_per_magnetic_atom": -1.4}, {"order": "spins opposed in none of the Sc3–Sc3 pairs at 6.67 Å and half at 8.03 Å", "energy_meV_per_magnetic_atom": 0.0}, {"order": "parallel spins", "energy_meV_per_magnetic_atom": 0}, {"order": "spins opposed in all of the Sc3–Sc3 pairs at 6.67 Å and none at 8.03 Å", "energy_meV_per_magnetic_atom": 1.8}]}, "structure": {"cell": {"a": 14.065, "b": 21.09, "c": 3.392}, "sites": [["Sc", "2a", 0, 0, 0], ["Sc", "4g", 0.3098, 0, 0], ["Sc", "4i", 0, 0.1582, 0], ["Sc", "4i", 0, 0.3726, 0], ["Sc", "8p", 0.2434, 0.1713, 0], ["Pt", "8q", 0.1522, 0.3984, 0.5], ["In", "2c", 0.5, 0, 0.5], ["In", "8q", 0.1068, 0.2598, 0.5], ["In", "8q", 0.1428, 0.0726, 0.5]], "relaxed_in": "r²SCAN", "starting_structure": "a calculated one from the Alexandria database"}, "ground_state": {"method": "r²SCAN", "program": "dft", "energy_above_hull_meV_per_atom": 0}, "notes_on_the_results": {"notes": ["By their coarse meshes of k-points, the list's energies can be several meV off.", "The magnetic order is undecided, since the lowest states are too close to rank with confidence. One of them has opposed spins and no net moment, and the values are for another. DFT often gives a metal weak moments that the real one lacks, so this one's may not be real.", "No state is clearly lower than this one, of those found from 15 collinear starts. The list's distances and energies, per magnetic atom, are from rougher runs with fewer k-points, on the structure relaxed from parallel spins. With the full k-points, and relaxed only where that promised a gain, the best other state lies 0.1 meV per magnetic atom lower. That is so slight that parallel spins are shown by convention. The list leaves out further states, from +5.1 up. The atoms that count as magnetic here are 2/11 of the Sc."]}}